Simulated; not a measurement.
{"material": "amorphous SiO₂/largely crystalline HfO₂ with an oxide layer of 75% Sr and 25% Lu", "family": "dipole layers between amorphous silica and largely crystalline hafnia", "design": {"dopant": "Sr", "codopant": "Lu", "share": 25}, "added_cations_1e14_per_cm2": {"Lu": 1.81, "Sr": 5.44}, "method": "Learned potentials made this structure. NEP89 quenched the two films, and PET-MAD relaxed them, and then, with every mass set to 25 u, melted the middle of the stack at 5000 K, held it at 3200 K for 4.5 ps, cooled it to 1400 K in 9 ps and then to 100 K, and relaxed it. r²SCAN at 500 eV (PAW, Γ point, dipole correction) then relaxed it for up to 12 steps, towards 0.12 eV/Å. Atoms tagged 0 stayed where the potentials put them, and those tagged 2 moved as one body. The undoped stacks' and crystalline oxides' values were calculated beforehand in the DFT code, with the same PAW files. A threshold shift is the vacuum step of a blank, which is the same stack with a layer of HfO₂, less this stack's.", "check_against_measurements": "This method missed its check: for six elements, differences between mean shifts were 0.32 V off, where 0.25 was allowed and predicting no change gives 0.44. That supports a large change's direction, and not its size. The other quantities are unchecked. No measured shift was compared for Lu. Measured with Sr alone, in other stacks: the most negative of five caps of unknown dose (Kirsch et al., Applied Physics Letters, 2008), whose shifts were 0.25 to 0.6 V in size (Sivasubramani et al., VLSI Symposium 2007).", "limits": "There is no silicon channel, gate metal or fixed charge, and the layer was put at the interface by hand. The potentials have no explicit long-range electrostatics. PET-MAD's energies favour large dipoles more than r²SCAN's do, so it probably exaggerates differences between layers. The slab's free faces can set its gap. The melt's height is fixed by an assumed volume for each oxide, which the added thickness mostly repeats.", "note": "This is one small glass. Its step scatters from glass to glass by 0.6 to 1.2 V, depending on the layer, so only the mean of many is a prediction. A state's shares are as the DFT code divides it among the atoms, and another division would give other shares.", "zero_of_the_shifts": "The blank only adds HfO₂ to HfO₂, which should shift nothing, yet its vacuum step lies 0.26 ± 0.05 V from that of the stack with no layer, for an unknown cause. So the zero of these shifts is unsure by about that much, and those from the blank were mostly more negative than the measured ones.", "threshold_shift_of_all_cells_V": {"mean": -1.041, "standard_error": 0.085, "cells": 128, "mean_from_the_stack_with_no_layer": -0.776}, "r2SCAN": {"vacuum_step_hafnia_less_silica_eV": -0.727, "slab_gap_eV": 4.253, "highest_filled_state_shares": {"O": 0.94, "Si": 0.01, "Hf": 0.03, "Sr": 0.01, "Lu": 0.01}, "lowest_empty_state_shares": {"O": 0.4, "Si": 0.0, "Hf": 0.6, "Sr": 0.0, "Lu": 0.0}, "threshold_shift_V": -0.735, "largest_force_left_eV_per_angstrom": 0.114, "dopants": {"Lu": {"effective_coordination_number": 5.24, "oxygen_bond_angstrom": 2.231, "share_of_its_oxygens_on_Si": 0.25, "share_of_its_oxygens_on_Hf": 0.92}, "Sr": {"effective_coordination_number": 5.16, "oxygen_bond_angstrom": 2.539, "share_of_its_oxygens_on_Si": 0.52, "share_of_its_oxygens_on_Hf": 0.6}}, "Si_O_Si_bridges": 41, "oxygens_on_one_Si": 14, "O_O_bonds": 0}, "structure_from_the_learned_potentials": {"cell_angstrom": [10.5, 10.5, 29.0], "elements": "O Si O O O O O O O O O O O Si Si Si O O Si Si O O O O Si Si O Si Si O Si O Si O O O O Si O Si Si O O O Si O O O O O Si O O O O O O O Si O Si O Si O O Si Si Si Si O O O Hf O O Hf Hf O O O O O O O O O O O O Hf O O O Hf O Hf O O O O O O Hf O Hf O O Hf Hf Hf O O Hf O O O Hf Hf O O O O Hf O Hf Hf O Hf O Hf O Hf O O Hf Hf O O O Hf O O O Hf O O Sr Sr O O Lu Sr O O Sr O O O Sr Lu Sr", "tags": "01100111000100001100110111110001100100111000001010010110000111100011001111121122222111212221111211212221112211212222112211212122112221122211121211111111111111111", "positions_angstrom": [[9.02, 7.674, 6.105], [10.496, 0.185, 13.228], [2.108, 9.508, 9.867], [6.569, 7.898, 8.715], [5.704, 0.952, 7.756], [2.587, 7.786, 13.59], [7.537, 4.59, 11.883], [2.411, 1.529, 10.094], [7.184, 9.766, 6.167], [5.627, 4.313, 5.539], [6.888, 3.154, 7.424], [9.606, 3.307, 12.738], [9.786, 10.264, 6.064], [10.114, 6.482, 6.443], [3.222, 9.884, 6.385], [6.782, 3.162, 5.795], [10.138, 9.708, 11.97], [2.089, 5.31, 12.629], [4.653, 4.762, 6.804], [9.652, 3.538, 6.079], [5.532, 6.188, 10.329], [0.226, 7.911, 9.91], [3.261, 10.345, 7.937], [5.783, 2.365, 9.833], [6.886, 4.801, 13.398], [1.829, 7.896, 9.726], [3.586, 10.495, 12.092], [9.944, 8.24, 11.29], [9.175, 4.836, 8.701], [6.327, 1.685, 5.305], [5.993, 0.391, 6.233], [7.068, 10.358, 9.94], [5.448, 7.782, 16.497], [0.166, 2.249, 5.938], [3.303, 5.57, 6.38], [0.136, 7.208, 12.361], [5.41, 5.811, 7.77], [2.508, 6.942, 6.797], [9.091, 0.852, 13.765], [4.643, 1.114, 12.78], [7.678, 8.915, 9.402], [2.224, 7.022, 8.39], [3.272, 8.268, 6.305], [9.987, 6.098, 8.035], [8.67, 9.215, 6.595], [1.891, 0.118, 5.764], [8.382, 8.229, 10.74], [4.352, 3.371, 7.641], [6.052, 1.005, 12.023], [10.084, 5.055, 5.633], [0.534, 0.724, 6.467], [9.626, 4.292, 10.177], [1.067, 7.062, 6.086], [1.139, 1.228, 12.505], [6.364, 3.269, 13.794], [8.748, 9.251, 8.217], [8.274, 3.358, 5.224], [9.363, 3.619, 7.663], [5.638, 2.512, 8.23], [3.572, 2.356, 12.293], [6.828, 1.314, 10.622], [5.693, 5.832, 13.299], [8.773, 3.627, 11.412], [4.597, 10.316, 5.665], [0.81, 0.624, 8.097], [6.348, 6.304, 8.97], [2.519, 1.191, 11.682], [1.783, 6.88, 12.541], [2.168, 0.381, 8.987], [7.698, 5.417, 8.965], [0.643, 10.108, 14.56], [2.522, 7.225, 11.029], [0.291, 7.775, 18.003], [8.954, 8.919, 18.191], [7.127, 8.706, 20.141], [2.026, 0.672, 23.344], [2.043, 9.895, 19.655], [1.667, 9.246, 17.763], [3.775, 7.071, 23.775], [3.774, 9.878, 23.716], [7.273, 9.88, 23.724], [7.276, 1.821, 23.774], [3.775, 4.628, 23.721], [8.974, 0.972, 17.841], [7.233, 2.096, 16.044], [8.732, 3.768, 17.879], [9.015, 4.675, 21.768], [7.331, 0.718, 19.773], [9.024, 7.396, 21.96], [9.024, 0.674, 23.346], [5.524, 9.923, 21.762], [3.798, 3.437, 20.155], [3.654, 4.134, 15.331], [5.478, 10.011, 19.568], [0.3, 8.645, 20.067], [2.025, 5.923, 23.348], [1.558, 6.266, 18.334], [6.827, 6.884, 16.708], [9.014, 9.924, 21.762], [4.659, 0.932, 14.335], [7.273, 4.63, 23.729], [5.524, 4.674, 21.767], [5.526, 0.673, 23.348], [5.475, 3.566, 17.934], [5.476, 4.726, 19.663], [5.721, 8.676, 17.942], [3.775, 1.819, 23.774], [0.276, 3.259, 22.248], [8.452, 2.673, 14.481], [2.245, 4.95, 19.682], [2.023, 4.67, 21.766], [5.577, 1.004, 18.045], [3.777, 8.508, 22.245], [2.026, 2.144, 21.956], [5.525, 7.396, 21.963], [2.022, 9.919, 21.761], [2.8, 5.377, 16.559], [8.894, 4.709, 19.613], [0.273, 9.878, 23.714], [0.276, 7.071, 23.774], [3.8, 8.814, 20.143], [0.492, 0.764, 19.614], [0.276, 8.508, 22.244], [3.591, 0.723, 19.613], [7.275, 3.264, 22.251], [9.178, 10.351, 19.616], [7.276, 7.072, 23.776], [3.776, 3.26, 22.248], [0.289, 3.969, 19.968], [7.344, 2.118, 18.177], [0.277, 1.819, 23.773], [9.024, 5.925, 23.351], [5.527, 2.146, 21.962], [7.29, 3.397, 20.054], [7.48, 7.53, 18.534], [5.526, 5.924, 23.352], [9.025, 2.148, 21.96], [0.274, 4.629, 23.719], [7.09, 5.939, 19.676], [3.908, 2.199, 18.34], [3.981, 5.939, 19.502], [2.025, 7.393, 21.958], [2.516, 3.855, 17.992], [7.275, 8.513, 22.248], [8.095, 4.909, 14.518], [4.031, 6.987, 16.596], [8.961, 9.762, 15.843], [4.221, 4.76, 11.525], [8.157, 2.181, 10.846], [1.052, 5.286, 15.737], [5.121, 2.614, 15.537], [0.425, 2.391, 17.694], [9.26, 6.312, 18.421], [9.971, 3.156, 15.55], [2.851, 9.632, 15.517], [3.177, 1.575, 16.665], [10.026, 7.541, 16.207], [5.399, 8.694, 15.187], [4.905, 8.004, 12.882], [9.449, 5.416, 16.152], [1.389, 3.568, 13.994]]}, "structure_after_r2SCAN": {"cell_angstrom": [10.5, 10.5, 29.0], "elements": "O Si O O O O O O O O O O O Si Si Si O O Si Si O O O O Si Si O Si Si O Si O Si O O O O Si O Si Si O O O Si O O O O O Si O O O O O O O Si O Si O Si O O Si Si Si Si O O O Hf O O Hf Hf O O O O O O O O O O O O Hf O O O Hf O Hf O O O O O O Hf O Hf O O Hf Hf Hf O O Hf O O O Hf Hf O O O O Hf O Hf Hf O Hf O Hf O Hf O O Hf Hf O O O Hf O O O Hf O O Sr Sr O O Lu Sr O O Sr O O O Sr Lu Sr", "tags": "01100111000100001100110111110001100100111000001010010110000111100011001111121122222111212221111211212221112211212222112211212122112221122211121211111111111111111", "positions_angstrom": [[9.02, 7.674, 6.105], [10.561, 0.003, 13.204], [2.074, 9.508, 9.858], [6.569, 7.898, 8.715], [5.704, 0.952, 7.756], [2.618, 7.633, 13.523], [7.55, 4.426, 11.826], [2.456, 1.501, 10.107], [7.184, 9.766, 6.167], [5.627, 4.313, 5.539], [6.888, 3.154, 7.424], [9.66, 3.128, 12.629], [9.786, 10.264, 6.064], [10.114, 6.482, 6.443], [3.222, 9.884, 6.385], [6.782, 3.162, 5.795], [10.216, 9.551, 11.934], [2.164, 5.179, 12.472], [4.653, 4.762, 6.804], [9.652, 3.538, 6.079], [5.538, 6.18, 10.338], [0.227, 7.854, 9.854], [3.261, 10.345, 7.937], [5.776, 2.348, 9.833], [6.922, 4.614, 13.354], [1.828, 7.891, 9.712], [3.684, 10.346, 11.989], [9.962, 8.11, 11.249], [9.175, 4.836, 8.701], [6.327, 1.685, 5.305], [5.993, 0.391, 6.233], [7.052, 10.31, 9.902], [5.555, 7.454, 16.299], [0.166, 2.249, 5.938], [3.303, 5.57, 6.38], [0.154, 7.036, 12.279], [5.41, 5.811, 7.77], [2.508, 6.942, 6.797], [9.129, 0.647, 13.664], [4.715, 0.946, 12.744], [7.691, 8.885, 9.398], [2.224, 7.022, 8.39], [3.272, 8.268, 6.305], [9.987, 6.098, 8.035], [8.67, 9.215, 6.595], [1.891, 0.118, 5.764], [8.391, 8.161, 10.716], [4.352, 3.371, 7.641], [6.122, 0.951, 11.982], [10.084, 5.055, 5.633], [0.534, 0.724, 6.467], [9.656, 4.276, 10.152], [1.067, 7.062, 6.086], [1.218, 1.036, 12.5], [6.391, 3.086, 13.736], [8.748, 9.251, 8.217], [8.274, 3.358, 5.224], [9.363, 3.619, 7.663], [5.638, 2.512, 8.23], [3.623, 2.188, 12.327], [6.85, 1.269, 10.568], [5.733, 5.645, 13.262], [8.816, 3.515, 11.338], [4.597, 10.316, 5.665], [0.81, 0.624, 8.097], [6.348, 6.304, 8.97], [2.588, 1.036, 11.666], [1.819, 6.746, 12.457], [2.168, 0.381, 8.987], [7.698, 5.417, 8.965], [0.659, 9.912, 14.546], [2.535, 7.214, 10.986], [0.353, 7.431, 17.83], [9.006, 8.539, 18.029], [7.18, 8.292, 19.968], [2.091, 0.25, 23.162], [2.12, 9.498, 19.487], [1.753, 8.859, 17.595], [3.84, 6.648, 23.593], [3.84, 9.455, 23.534], [7.338, 9.457, 23.542], [7.342, 1.399, 23.592], [3.84, 4.206, 23.539], [9.036, 0.588, 17.675], [7.314, 1.781, 15.898], [8.794, 3.389, 17.714], [9.08, 4.253, 21.586], [7.396, 0.313, 19.605], [9.089, 6.974, 21.778], [9.089, 0.252, 23.164], [5.589, 9.501, 21.58], [3.862, 3.047, 19.98], [3.714, 3.86, 15.215], [5.545, 9.612, 19.396], [0.364, 8.251, 19.884], [2.09, 5.5, 23.166], [1.599, 5.907, 18.213], [6.88, 6.485, 16.552], [9.079, 9.501, 21.58], [4.756, 0.666, 14.28], [7.338, 4.208, 23.547], [5.589, 4.252, 21.585], [5.591, 0.251, 23.166], [5.527, 3.176, 17.741], [5.544, 4.325, 19.478], [5.817, 8.328, 17.75], [3.84, 1.396, 23.592], [0.341, 2.837, 22.066], [8.503, 2.442, 14.375], [2.287, 4.545, 19.508], [2.088, 4.248, 21.584], [5.627, 0.63, 17.886], [3.842, 8.086, 22.063], [2.091, 1.722, 21.774], [5.59, 6.973, 21.78], [2.088, 9.497, 21.579], [2.891, 5.094, 16.475], [8.963, 4.312, 19.435], [0.338, 9.456, 23.532], [0.341, 6.648, 23.592], [3.872, 8.4, 19.957], [0.564, 0.366, 19.444], [0.341, 8.085, 22.062], [3.658, 0.324, 19.474], [7.34, 2.842, 22.069], [9.248, 9.958, 19.451], [7.342, 6.65, 23.594], [3.841, 2.837, 22.066], [0.358, 3.563, 19.783], [7.416, 1.726, 18.028], [0.342, 1.397, 23.591], [9.089, 5.502, 23.169], [5.592, 1.724, 21.78], [7.357, 2.985, 19.87], [7.546, 7.131, 18.365], [5.591, 5.501, 23.17], [9.09, 1.725, 21.778], [0.339, 4.206, 23.537], [7.156, 5.53, 19.493], [3.948, 1.798, 18.2], [4.055, 5.499, 19.153], [2.09, 6.971, 21.776], [2.552, 3.477, 17.823], [7.34, 8.091, 22.066], [8.159, 4.686, 14.433], [4.101, 6.726, 16.371], [8.894, 9.395, 15.677], [4.336, 4.554, 11.492], [8.206, 2.106, 10.692], [1.171, 5.055, 15.614], [5.205, 2.377, 15.476], [0.524, 1.961, 17.465], [9.343, 5.941, 18.282], [10.051, 2.922, 15.395], [2.913, 9.336, 15.412], [3.135, 1.193, 16.565], [10.049, 7.218, 16.047], [5.608, 8.389, 15.006], [4.951, 7.795, 12.7], [9.533, 5.097, 16.055], [1.469, 3.416, 13.854]]}, "run_times": ["melt and quench of 2 cells with the learned potential PET-MAD, 64 runs (161 atoms): 2,335 to 5,266 s each on 4 vCPUs (AMD EPYC, Intel Xeon).", "r²SCAN relaxation, 128 runs (161 atoms): 110 to 1,275 s each on 16 vCPUs (AMD EPYC, Intel Xeon).", "HSE06 single point, 4 runs (161 atoms): 382 to 676 s each on 16 vCPUs (AMD EPYC)."]}